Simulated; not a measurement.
{"formula": "Sr3TiGe2O9", "space_group": "P-3m1", "property": "elastic stiffness", "method": {"name": "r²SCAN, from the stresses under strains of about 1% with the atoms relaxed, at 0 K", "program": "dft", "known_error": "In our tests of r²SCAN on semiconductors and insulators without moments, the bulk modulus was typically 6% from the measured one (167 crystals), and the shear modulus 4%, mostly too high (57)."}, "notes": ["The constants are the independent ones, in Voigt's notation, with x along a and y in the plane of a and b.", "The first three moduli are a polycrystal's, as Hill's means of Reuss's and Voigt's bounds, and they give the sound speeds and the Debye temperature. The hydrostatic bulk modulus is a single crystal's, in the limit of zero pressure. The minimum conductivity is Cahill's estimate of what vibrations alone would carry in the same solid fully disordered, at high temperature, and isn't the crystal's.", "An elastically stable crystal can still have unstable vibrations.", "The remaining notes are on the crystal's structure and ground state.", "In a wide-gap oxide of Ti, V, Nb, Ta, Mo or W, the gap in r²SCAN is typically 0 to 15% below the measured edge of absorption, by our tests."], "structure": {"cell": {"a": 5.425, "c": 6.646}, "sites": [["Sr", "1a", 0, 0, 0], ["Sr", "2d", "1/3", "2/3", 0.3303], ["Ti", "1b", 0, 0, 0.5], ["Ge", "2d", "1/3", "2/3", 0.8346], ["O", "3e", 0.5, 0, 0], ["O", "6i", 0.1695, 0.8305, 0.6703]], "relaxed_in": "r²SCAN", "starting_structure": "a calculated one from the Alexandria database"}, "values": {"bulk_modulus_GPa": 193, "shear_modulus_GPa": 130, "young_modulus_GPa": 318, "poisson_ratio": 0.23, "elastically_stable": true, "elastic_constants_GPa": {"C11": 376, "C12": 108, "C13": 94.6, "C33": 389, "C44": 121, "C14": 19.1}, "density_g_per_cm3": 5.88, "hydrostatic_bulk_modulus_GPa": 193, "bulk_modulus_bounds_GPa": [193, 193], "shear_modulus_bounds_GPa": [128, 131], "universal_anisotropy_index": 0.12, "bulk_over_shear_modulus": 1.49, "young_moduli_along_x_y_z_GPa": [328, 328, 352], "linear_compressibilities_along_x_y_z_per_TPa": [1.73, 1.73, 1.73], "longitudinal_sound_speed_km_per_s": 7.89, "transverse_sound_speed_km_per_s": 4.7, "mean_sound_speed_km_per_s": 5.2, "debye_temperature_K": 690, "minimum_lattice_thermal_conductivity_W_per_m_K": 1.9}, "ground_state": {"method": "r²SCAN", "program": "dft", "energy_above_hull_meV_per_atom": 31, "magnetic_order": "none"}, "run_times": {"this_property": ["r²SCAN relaxation in a fixed cell for the elastic constants, 4 runs (15 atoms, 135 k-points): from 9 s (3 steps) to 13 s (4 steps) on 16 vCPUs (AMD EPYC), summing to 43 s."]}}